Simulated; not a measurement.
{"formula": "AgAlS2", "space_group": "I-42d", "property": "Bader charges", "method": {"name": "r²SCAN, with Bader's analysis of the density", "program": "our DFT code", "known_error": "In our tests on over 100 crystals, our DFT code's and VASP's mean charges of an element differed by 0.01 e in the median, and by about 0.3 e at most, in perchlorates, where our DFT code's match a calculation with all the electrons."}, "notes": ["A Bader charge is not an oxidation state: in a salt it's usually smaller, and in an alloy it also counts how the atoms share the space.", "Our own script averages the atoms' charges, and gives any maximum of the density on a bond between two like atoms of a non-metal or metalloid to those atoms.", "The remaining notes are on the crystal's structure and ground state.", "r²SCAN puts Cu's and Ag's filled d levels too high, so such a compound's gap is typically 0.6 to 1.1 eV too narrow, and can close."], "values": {"mean_charges_e": {"Ag": 0.45, "Al": 2.35, "S": -1.4}, "mean_basin_volumes_Å3": {"Ag": 21.6, "Al": 5.2, "S": 29.0}}, "structure": {"cell": {"a": 5.731, "c": 10.342}, "sites": [["Ag", "4a", 0, 0, 0], ["Al", "4b", 0, 0, 0.5], ["S", "8d", 0.2952, 0.25, 0.125]], "relaxed_in": "r²SCAN", "starting_structure": "a measured one from the Crystallography Open Database"}, "ground_state": {"method": "r²SCAN", "program": "our DFT code", "energy_above_hull_meV_per_atom": 0, "magnetic_order": "none"}, "run_times": {"this_property": ["Our DFT code, r²SCAN single point with Bader charges (8 atoms, 245 k-points): 13 s on 4 vCPUs (AMD EPYC)."]}}